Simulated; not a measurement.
{"formula": "Sr3Au3Ge2", "space_group": "Cmcm", "property": "optical response and colour of a metal", "method": {"name": "r²SCAN", "program": "dft", "known_error": "In our tests on 21 metals, its reflectance near 633 nm missed the measured one by 4 percentage points in the median, but by 19 to 28 in copper, TiN and AuAl₂, and in an earlier test by 38 in VN."}, "notes": ["The spectrum is that of independent particles, without local fields or spin–orbit coupling. The free electrons' damping isn't calculated, but taken as 0.1 eV. The transitions between bands are smeared by 0.1 eV, and their lifetimes, which would smooth peaks and dips, are left out.", "A reflectance is a flat surface's at normal incidence, and the colour is that of its mirror reflection in daylight. They and ε are means over polarisations. The film is free-standing and has that mean ε, and the sunlight is AM1.5G. The sphere is far smaller than the wavelength, and a value for a range is a mean over photon energy.", "r²SCAN puts the filled d bands of Au too high, so any transitions from them begin too low, in a true metal by some tenths of an eV.", "The lowest plasmon is taken as the first energy at which ε₁ rises through zero with an ε₂ under 2, or under 5 if that zero is sharp. The strongest peak of energy loss can lie far higher. Over 8 eV ε₁ often grazes zero, so the plasmon can be many eV wide, and another zero could have counted. Its energy hasn't been tested against measurement."], "values": {"unscreened_plasma_energy_of_free_electrons_eV": 2.24, "least_unscreened_plasma_energy_over_polarisations_eV": 0.75, "polarisation_of_plasmon_and_onset": "along c", "lowest_plasmon_eV": 9.71, "interband_onset_eV": null, "reflectance_percent": {"450 nm": 45, "550 nm": 54, "633 nm": 53, "650 nm": 53}, "permittivity_at_633_nm": {"ε1": -1.8, "ε2": 17}, "interband_ε2": {"0.5 eV": 36, "0.75 eV": 43, "1 eV": 26, "1.25 eV": 19, "1.5 eV": 20, "2 eV": 16, "3 eV": 6.2, "5 eV": 4.6}, "plasmonic_quality_−ε1/ε2_at_633_nm": 0.11, "colour_CIELAB": {"L*": 78, "a*": -4, "b*": 9, "C*": 9}, "sunlight_absorbed_by_an_opaque_piece_percent": 47, "daylight_through_a_10_nm_film_percent": 33, "width_of_hyperbolic_range_eV": 0.0, "absorption_of_a_small_sphere_in_water_um2_per_um3": {"400 to 700 nm": 27, "700 to 1350 nm": 5.9}, "mean_interband_ε2_from_800_to_2500_nm": 30}, "structure": {"cell": {"a": 4.502, "b": 11.264, "c": 17.163}, "sites": [["Sr", "4c", 0, 0.0502, 0.25], ["Sr", "8f", 0, 0.3603, 0.0799], ["Au", "4c", 0, 0.7589, 0.25], ["Au", "8f", 0, 0.0782, 0.062], ["Ge", "8f", 0, 0.3525, 0.6192]], "relaxed_in": "r²SCAN", "starting_structure": "a calculated one from the Alexandria database"}, "ground_state": {"method": "r²SCAN", "program": "dft", "energy_above_hull_meV_per_atom": 44, "magnetic_order": "none"}, "notes_on_the_results": {"notes": ["The free electrons' plasma energy is 2.24 eV (2.5 along a, 0.8 along b and 2.9 along c). The plasmon is given for light polarised along c, where the crystal conducts best. That polarisation's ε₁ first rises through zero at 0.36 eV, but with an ε₂ of 40 that is too damped to count as a plasmon. The lowest zero that is sharp, or has little loss, is the plasmon at 9.71 eV.", "Up to 8 eV, the mean ε₂ of the transitions between bands has a local peak of 48 at 0.7 eV. For light polarised along c, the ε₂ of the transitions between bands is already over 1 at 0.3 eV, the lowest energy that is looked at, so no onset is given. A clear window, in which it stays under 1 just above the plasmon, is looked for only where the plasmon lies under 5 eV.", "The absorption of a small sphere of it in water has no strong, clear peak between 0.5 and 5 eV, but rises to 73 μm² per μm³ by 5 eV. The sphere's plasmon needs ε₁ near −3.5 and a small ε₂.", "From 3.80 eV to 6.08 eV, ε₁ is negative for one polarisation and positive for another, and that is the widest of several such stretches. But to count as hyperbolic it has to be larger in size than ε₂ in both, and no such range is 0.05 eV wide. Within that stretch it comes nearest at 4.24 eV, where ε is −1.8 + 6.6i along a, 1.1 + 3.9i along b and −0.52 + 4.8i along c."]}, "run_times": {"this_property": ["r²SCAN single point with independent-particle optics (16 atoms, 160 k-points, 40-point k-mesh for the optics, 266 bands, k·p interpolation between the k-points): 88 s on 16 vCPUs (Intel Xeon)."]}}